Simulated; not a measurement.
{"formula": "Na2Bi5AuO11", "space_group": "P4/mbm", "property": "effective masses", "method": {"name": "r²SCAN without spin–orbit coupling or phonons, as the bare bands' conductivity masses, averaged over each edge's carriers at 300 K", "program": "The DFT code and BoltzTraP2 26.3.1", "known_error": "Without spin–orbit coupling, masses in compounds of Tl, Pb, Bi, Po or At can be far off, and in our tests on two lead chalcogenides were about four times the measured ones or more."}, "notes": ["A carrier's mass is the harmonic mean over directions.", "The distance to the next band is the least at one k-point, among the states within 0.1 eV of the edge.", "Spin–orbit coupling on its heavy atoms can change the masses markedly.", "Coordinates of k are in the reciprocal axes of the conventional cell.", "The remaining notes are on the crystal's structure and ground state.", "In our tests on compounds of Rh, Ir, Pd, Pt or Au with oxygen or a halogen, the gap in r²SCAN was typically 30 to 50% narrower than HSE06's, which may itself be too wide.", "With spin–orbit coupling a gap in r²SCAN is usually too narrow, so it needn't be nearer the real one than the gap without."], "caution": "The crystal's structure or ground state is in some doubt; see the notes after the results.", "values": {"electron_mass_mₑ": 0.51, "electron_masses_by_direction_mₑ": {"in the ab plane": 0.56, "along c": 0.44}, "electron_density_of_states_mass_mₑ": 0.49, "effective_density_of_conduction_states_at_300_K_per_cm3": 8.7e+18, "conduction_bottom_at": "Γ", "distance_to_the_next_conduction_band_eV": 0.29, "hole_mass_mₑ": 1.2, "hole_masses_by_direction_mₑ": {"in the ab plane": 3.4, "along c": 0.54}, "hole_density_of_states_mass_mₑ": 3.1, "effective_density_of_valence_states_at_300_K_per_cm3": 1.4e+20, "valence_top_at": "near k = (0.22, 0.22, 0.5)", "distance_to_the_next_valence_band_eV": 0.0}, "structure": {"cell": {"a": 12.279, "c": 3.875}, "sites": [["Na", "4g", 0.206, 0.706, 0], ["Bi", "2d", 0, 0.5, 0], ["Bi", "8j", 0.0475, 0.2305, 0.5], ["Au", "2a", 0, 0, 0], ["O", "2c", 0, 0.5, 0.5], ["O", "4h", 0.2907, 0.7907, 0.5], ["O", "8i", 0.0025, 0.6706, 0], ["O", "8i", 0.1093, 0.1222, 0]], "relaxed_in": "r²SCAN", "starting_structure": "a measured one from the Crystallography Open Database"}, "ground_state": {"method": "r²SCAN", "program": "dft", "energy_above_hull_meV_per_atom": 67, "magnetic_order": "none"}, "notes_on_the_results": {"notes": ["The remaining notes are on the crystal's structure and ground state.", "The ground state's band edges weren't searched for again with spin–orbit coupling, so its gap with that may be too wide."]}, "run_times": {"this_property": ["r²SCAN single point with band energies, 6 runs (38 atoms, 16 k-points): from 13 s (bands at 21 k-points) to 83 s (bands at 320 k-points) on 16 vCPUs (AMD EPYC), summing to 5.2 min.", "r²SCAN single point with band energies (38 atoms, 16 k-points, bands at 1 k-point): 24 s on 4 vCPUs (Intel Xeon).", "BoltzTraP2, band interpolation and Boltzmann transport (38 atoms, 8 bands, 326 irreducible k-points): 6 s on 4 vCPUs (AMD EPYC).", "Together these used 85 vCPU-minutes."]}}